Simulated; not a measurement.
{"material": "amorphous Nb₀.₈Al₀.₂O₂.₃ on GaN", "family": "amorphous insulators on GaN and silicon carbide", "design": {"channel": "GaN", "host": "Nb", "guest": "Al", "share": 0.2, "nitrogen": 0}, "what": "one periodic stack of amorphous Nb₀.₈Al₀.₂O₂.₃ and GaN(0001), with two interfaces", "formula": "Al6Ga120Nb24H18N120O78", "method": "Quenched from the melt with the learned potential PET-MAD, and partly relaxed in r²SCAN with the channel's inner planes held. The barriers use this stack's line-up, HSE06 edges for the channel, and dielectric-dependent PBE0 edges for the vibrating glass. The channel is two mirrored halves, whose backs are capped with hydrogen and face each other across a gap.", "check_against_measurements": {"summary": "Barriers for holes were compared with 18 photoemission values from three groups, mostly of simple oxides on GaN. A change of insulator within one group's values was 0.63 eV off, against 1.03 eV for predicting no change, but among the metal oxides alone it was hardly better than predicting no change. Barriers for electrons failed the same check (1.6 eV off, no better than no change), and oxynitrides, the interface's own dipole and the other properties are unchecked.", "properties": {"barrier for holes": {"bar": "missed, with an error in a change of 0.63 eV, where 0.5 was allowed and predicting no change gives 1.03", "least_change_taken_as_resolved": "0.65 eV"}}, "failed": {"barrier for electrons": "an error in a change of 1.63 eV, against a bar of 0.50 and 1.60 for predicting no change"}}, "known_limit": "Against 12 measured cases on GaN and SiC, ten of this method's conduction edges were within about 0.8 eV, as often high as low. MgO's was about 3 eV too low, and that of an oxide of Al and Ti 1.5 eV too high. So a change in the barrier for electrons between insulators was no better than predicting none.", "caveats": ["By our own rule, a cell is partly crystallised if its cations' strongest Bragg peak is over half a perfect crystal's. Glassy ones have 0.15 to 0.4 of it, and some lie between.", "The hybrid's gaps of these glasses can miss those of real films by about 2 eV either way. Silica's is 9.9 eV against a measured 8.9 (Afanas'ev and Stesmans, 2000), and MgO's barriers on GaN are 2.3 eV for holes and 0.1 for electrons, against a measured 1.2 and 2.8 (Supardan and colleagues, 2019)."], "quench_ps": 14.1, "partly_crystallised": false, "strongest_bragg_peak_of_the_cations": 0.345, "barriers_ev": {"electrons": 0.68, "holes": 1.658}, "r2scan_gap_at_one_k_point_ev": 2.429, "largest_force_left_ev_angstrom": 0.05, "structure_from_learned_potential": {"lattice_angstrom": [[9.567, 5.524, 0.0], [-9.567, 5.524, 0.0], [0.0, 0.0, 46.565]], "sites_fractional": [["Ga", 0.0003, 0.4984, 0.6013], ["Ga", 0.1597, 0.8325, 0.6029], ["Ga", 0.9961, 0.0006, 0.6012], ["Ga", 0.1675, 0.3379, 0.6012], ["Ga", 0.3279, 0.6692, 0.6019], ["Ga", 0.3297, 0.17, 0.6045], ["Ga", 0.4924, 0.4968, 0.604], ["Ga", 0.6569, 0.8262, 0.6002], ["Ga", 0.5024, 0.0025, 0.6043], ["Ga", 0.6677, 0.3368, 0.6045], ["Ga", 0.828, 0.6661, 0.6], ["Ga", 0.8361, 0.1676, 0.6029], ["N", 0.1623, 0.6687, 0.588], ["N", 0.3309, 0.0018, 0.5914], ["N", 0.1638, 0.1677, 0.5888], ["N", 0.3334, 0.5052, 0.5883], ["N", 0.4943, 0.8347, 0.5875], ["N", 0.4989, 0.3326, 0.5899], ["N", 0.659, 0.6601, 0.5874], ["N", 0.8265, 0.996, 0.589], ["N", 0.6694, 0.1711, 0.5901], ["N", 0.8337, 0.5005, 0.589], ["N", 0.9965, 0.8339, 0.5877], ["N", 0.9997, 0.3336, 0.5873], ["Ga", 0.1663, 0.6671, 0.5466], ["Ga", 0.3334, 0.0004, 0.5481], ["Ga", 0.1669, 0.167, 0.5469], ["Ga", 0.3343, 0.5014, 0.5468], ["Ga", 0.4988, 0.8336, 0.5465], ["Ga", 0.5003, 0.3335, 0.5477], ["Ga", 0.665, 0.6652, 0.5463], ["Ga", 0.8323, 0.9996, 0.5469], ["Ga", 0.6671, 0.1674, 0.5478], ["Ga", 0.8332, 0.4994, 0.5469], ["Ga", 1.0, 0.8333, 0.5464], ["Ga", 0.0, 0.3333, 0.5462], ["N", 0.0, 0.5, 0.533], ["N", 0.1667, 0.8333, 0.533], ["N", 0.0, 0.0, 0.533], ["N", 0.1667, 0.3333, 0.533], ["N", 0.3333, 0.6667, 0.533], ["N", 0.3333, 0.1667, 0.533], ["N", 0.5, 0.5, 0.533], ["N", 0.6667, 0.8333, 0.533], ["N", 0.5, 0.0, 0.533], ["N", 0.6667, 0.3333, 0.533], ["N", 0.8333, 0.6667, 0.533], ["N", 0.8333, 0.1667, 0.533], ["Ga", 0.0, 0.5, 0.491], ["Ga", 0.1667, 0.8333, 0.491], ["Ga", 0.0, 0.0, 0.491], ["Ga", 0.1667, 0.3333, 0.491], ["Ga", 0.3333, 0.6667, 0.491], ["Ga", 0.3333, 0.1667, 0.491], ["Ga", 0.5, 0.5, 0.491], ["Ga", 0.6667, 0.8333, 0.491], ["Ga", 0.5, 0.0, 0.491], ["Ga", 0.6667, 0.3333, 0.491], ["Ga", 0.8333, 0.6667, 0.491], ["Ga", 0.8333, 0.1667, 0.491], ["N", 0.1667, 0.6667, 0.4772], ["N", 0.3333, 1.0, 0.4772], ["N", 0.1667, 0.1667, 0.4772], ["N", 0.3333, 0.5, 0.4772], ["N", 0.5, 0.8333, 0.4772], ["N", 0.5, 0.3333, 0.4772], ["N", 0.6667, 0.6667, 0.4772], ["N", 0.8333, 1.0, 0.4772], ["N", 0.6667, 0.1667, 0.4772], ["N", 0.8333, 0.5, 0.4772], ["N", 0.0, 0.8333, 0.4772], ["N", 1.0, 0.3333, 0.4772], ["Ga", 0.1667, 0.6667, 0.4352], ["Ga", 0.3333, 1.0, 0.4352], ["Ga", 0.1667, 0.1667, 0.4352], ["Ga", 0.3333, 0.5, 0.4352], ["Ga", 0.5, 0.8333, 0.4352], ["Ga", 0.5, 0.3333, 0.4352], ["Ga", 0.6667, 0.6667, 0.4352], ["Ga", 0.8333, 1.0, 0.4352], ["Ga", 0.6667, 0.1667, 0.4352], ["Ga", 0.8333, 0.5, 0.4352], ["Ga", 0.0, 0.8333, 0.4352], ["Ga", 1.0, 0.3333, 0.4352], ["N", 0.0, 0.5, 0.4215], ["N", 0.1667, 0.8333, 0.4215], ["N", 0.0, 0.0, 0.4215], ["N", 0.1667, 0.3333, 0.4215], ["N", 0.3333, 0.6667, 0.4215], ["N", 0.3333, 0.1667, 0.4215], ["N", 0.5, 0.5, 0.4215], ["N", 0.6667, 0.8333, 0.4215], ["N", 0.5, 0.0, 0.4215], ["N", 0.6667, 0.3333, 0.4215], ["N", 0.8333, 0.6667, 0.4215], ["N", 0.8333, 0.1667, 0.4215], ["Ga", 0.0, 0.5, 0.3794], ["Ga", 0.1667, 0.8333, 0.3794], ["Ga", 0.0, 0.0, 0.3794], ["Ga", 0.1667, 0.3333, 0.3794], ["Ga", 0.3333, 0.6667, 0.3794], ["Ga", 0.3333, 0.1667, 0.3794], ["Ga", 0.5, 0.5, 0.3794], ["Ga", 0.6667, 0.8333, 0.3794], ["Ga", 0.5, 0.0, 0.3794], ["Ga", 0.6667, 0.3333, 0.3794], ["Ga", 0.8333, 0.6667, 0.3794], ["Ga", 0.8333, 0.1667, 0.3794], ["N", 0.1667, 0.6667, 0.3657], ["N", 0.3333, 1.0, 0.3657], ["N", 0.1667, 0.1667, 0.3657], ["N", 0.3333, 0.5, 0.3657], ["N", 0.5, 0.8333, 0.3657], ["N", 0.5, 0.3333, 0.3657], ["N", 0.6667, 0.6667, 0.3657], ["N", 0.8333, 1.0, 0.3657], ["N", 0.6667, 0.1667, 0.3657], ["N", 0.8333, 0.5, 0.3657], ["N", 0.0, 0.8333, 0.3657], ["N", 1.0, 0.3333, 0.3657], ["H", 0.3333, 1.0, 0.3438], ["H", 0.1667, 0.1667, 0.3438], ["H", 0.3333, 0.5, 0.3438], ["H", 0.5, 0.8333, 0.3438], ["H", 0.6667, 0.6667, 0.3438], ["H", 0.6667, 0.1667, 0.3438], ["H", 0.8333, 0.5, 0.3438], ["H", 0.0, 0.8333, 0.3438], ["H", 1.0, 0.3333, 0.3438], ["Ga", 0.0029, 0.507, 0.0004], ["Ga", 0.1714, 0.8382, 0.0006], ["Ga", 0.0029, 0.0039, 0.9988], ["Ga", 0.1687, 0.342, 0.9983], ["Ga", 0.3385, 0.6724, 0.9991], ["Ga", 0.3346, 0.1704, 0.9982], ["Ga", 0.506, 0.5082, 0.9986], ["Ga", 0.6681, 0.8367, 0.0007], ["Ga", 0.5009, 0.0044, 0.0021], ["Ga", 0.6693, 0.3402, 0.0017], ["Ga", 0.8354, 0.6733, 0.0011], ["Ga", 0.8353, 0.1719, 0.0027], ["N", 0.1717, 0.6715, 0.0133], ["N", 0.335, 0.0059, 0.0143], ["N", 0.1676, 0.1739, 0.0121], ["N", 0.3361, 0.5037, 0.0127], ["N", 0.5023, 0.8373, 0.0147], ["N", 0.4999, 0.3381, 0.013], ["N", 0.6681, 0.6709, 0.0147], ["N", 0.8366, 0.0038, 0.0133], ["N", 0.6683, 0.1724, 0.0144], ["N", 0.8369, 0.5071, 0.0142], ["N", 0.0039, 0.8386, 0.0139], ["N", 0.004, 0.3397, 0.0143], ["Ga", 0.1679, 0.6674, 0.0555], ["Ga", 0.3332, 0.001, 0.0559], ["Ga", 0.1669, 0.168, 0.0547], ["Ga", 0.3338, 0.5003, 0.055], ["Ga", 0.5001, 0.8331, 0.056], ["Ga", 0.499, 0.3339, 0.0552], ["Ga", 0.6663, 0.6666, 0.056], ["Ga", 0.8341, 0.9998, 0.0556], ["Ga", 0.6667, 0.1674, 0.0563], ["Ga", 0.8342, 0.5013, 0.056], ["Ga", 0.0006, 0.8342, 0.0556], ["Ga", 0.0018, 0.3348, 0.0559], ["N", 0.0, 0.5, 0.0695], ["N", 0.1667, 0.8333, 0.0695], ["N", 0.0, 0.0, 0.0695], ["N", 0.1667, 0.3333, 0.0695], ["N", 0.3333, 0.6667, 0.0695], ["N", 0.3333, 0.1667, 0.0695], ["N", 0.5, 0.5, 0.0695], ["N", 0.6667, 0.8333, 0.0695], ["N", 0.5, 0.0, 0.0695], ["N", 0.6667, 0.3333, 0.0695], ["N", 0.8333, 0.6667, 0.0695], ["N", 0.8333, 0.1667, 0.0695], ["Ga", 0.0, 0.5, 0.1115], ["Ga", 0.1667, 0.8333, 0.1115], ["Ga", 0.0, 0.0, 0.1115], ["Ga", 0.1667, 0.3333, 0.1115], ["Ga", 0.3333, 0.6667, 0.1115], ["Ga", 0.3333, 0.1667, 0.1115], ["Ga", 0.5, 0.5, 0.1115], ["Ga", 0.6667, 0.8333, 0.1115], ["Ga", 0.5, 0.0, 0.1115], ["Ga", 0.6667, 0.3333, 0.1115], ["Ga", 0.8333, 0.6667, 0.1115], ["Ga", 0.8333, 0.1667, 0.1115], ["N", 0.1667, 0.6667, 0.1253], ["N", 0.3333, 1.0, 0.1253], ["N", 0.1667, 0.1667, 0.1253], ["N", 0.3333, 0.5, 0.1253], ["N", 0.5, 0.8333, 0.1253], ["N", 0.5, 0.3333, 0.1253], ["N", 0.6667, 0.6667, 0.1253], ["N", 0.8333, 1.0, 0.1253], ["N", 0.6667, 0.1667, 0.1253], ["N", 0.8333, 0.5, 0.1253], ["N", 0.0, 0.8333, 0.1253], ["N", 1.0, 0.3333, 0.1253], ["Ga", 0.1667, 0.6667, 0.1673], ["Ga", 0.3333, 1.0, 0.1673], ["Ga", 0.1667, 0.1667, 0.1673], ["Ga", 0.3333, 0.5, 0.1673], ["Ga", 0.5, 0.8333, 0.1673], ["Ga", 0.5, 0.3333, 0.1673], ["Ga", 0.6667, 0.6667, 0.1673], ["Ga", 0.8333, 1.0, 0.1673], ["Ga", 0.6667, 0.1667, 0.1673], ["Ga", 0.8333, 0.5, 0.1673], ["Ga", 0.0, 0.8333, 0.1673], ["Ga", 1.0, 0.3333, 0.1673], ["N", 0.0, 0.5, 0.1811], ["N", 0.1667, 0.8333, 0.1811], ["N", 0.0, 0.0, 0.1811], ["N", 0.1667, 0.3333, 0.1811], ["N", 0.3333, 0.6667, 0.1811], ["N", 0.3333, 0.1667, 0.1811], ["N", 0.5, 0.5, 0.1811], ["N", 0.6667, 0.8333, 0.1811], ["N", 0.5, 0.0, 0.1811], ["N", 0.6667, 0.3333, 0.1811], ["N", 0.8333, 0.6667, 0.1811], ["N", 0.8333, 0.1667, 0.1811], ["Ga", 0.0, 0.5, 0.2231], ["Ga", 0.1667, 0.8333, 0.2231], ["Ga", 0.0, 0.0, 0.2231], ["Ga", 0.1667, 0.3333, 0.2231], ["Ga", 0.3333, 0.6667, 0.2231], ["Ga", 0.3333, 0.1667, 0.2231], ["Ga", 0.5, 0.5, 0.2231], ["Ga", 0.6667, 0.8333, 0.2231], ["Ga", 0.5, 0.0, 0.2231], ["Ga", 0.6667, 0.3333, 0.2231], ["Ga", 0.8333, 0.6667, 0.2231], ["Ga", 0.8333, 0.1667, 0.2231], ["N", 0.1667, 0.6667, 0.2368], ["N", 0.3333, 1.0, 0.2368], ["N", 0.1667, 0.1667, 0.2368], ["N", 0.3333, 0.5, 0.2368], ["N", 0.5, 0.8333, 0.2368], ["N", 0.5, 0.3333, 0.2368], ["N", 0.6667, 0.6667, 0.2368], ["N", 0.8333, 1.0, 0.2368], ["N", 0.6667, 0.1667, 0.2368], ["N", 0.8333, 0.5, 0.2368], ["N", 0.0, 0.8333, 0.2368], ["N", 1.0, 0.3333, 0.2368], ["H", 0.3333, 1.0, 0.2588], ["H", 0.1667, 0.1667, 0.2588], ["H", 0.3333, 0.5, 0.2588], ["H", 0.5, 0.8333, 0.2588], ["H", 0.6667, 0.6667, 0.2588], ["H", 0.6667, 0.1667, 0.2588], ["H", 0.8333, 0.5, 0.2588], ["H", 0.0, 0.8333, 0.2588], ["H", 1.0, 0.3333, 0.2588], ["O", 0.0234, 0.7174, 0.7384], ["O", 0.0147, 0.7876, 0.9068], ["O", 0.9482, 0.6245, 0.6804], ["Nb", 0.3417, 0.6377, 0.7111], ["O", 0.3673, 0.6822, 0.9595], ["O", 0.0147, 0.0927, 0.8697], ["O", 0.7988, 0.6737, 0.6391], ["O", 0.351, 0.3621, 0.9177], ["O", 0.3145, 0.7074, 0.6411], ["O", 0.8059, 0.2164, 0.8], ["O", 0.7401, 0.0078, 0.859], ["Nb", 0.9501, 0.8304, 0.6646], ["O", 0.862, 0.301, 0.6832], ["O", 0.9367, 0.015, 0.8069], ["Nb", 0.1274, 0.1434, 0.7767], ["O", 0.8219, 0.6984, 0.79], ["Al", 0.9678, 0.8382, 0.7322], ["Nb", 0.7937, 0.8583, 0.7879], ["O", 0.695, 0.3641, 0.6438], ["O", 0.7399, 0.0168, 0.7059], ["O", 0.9994, 0.9765, 0.6405], ["O", 0.3215, 0.2054, 0.6432], ["Nb", 0.0535, 0.0107, 0.8411], ["O", 0.525, 0.6879, 0.917], ["Nb", 0.8861, 0.5742, 0.8037], ["Nb", 0.5105, 0.8658, 0.9379], ["O", 0.9159, 0.1894, 0.639], ["O", 0.0084, 0.9629, 0.7593], ["O", 0.653, 0.8274, 0.8137], ["Nb", 0.6981, 0.705, 0.9353], ["O", 0.2274, 0.061, 0.9095], ["O", 0.6788, 0.366, 0.9625], ["Nb", 0.6755, 0.8277, 0.7193], ["O", 0.9596, 0.2075, 0.9102], ["O", 0.8546, 0.2007, 0.9632], ["Nb", 0.3311, 0.3221, 0.6731], ["O", 0.8419, 0.2519, 0.7439], ["O", 0.4302, 0.7963, 0.8533], ["Nb", 0.6982, 0.3922, 0.9241], ["O", 0.2704, 0.7608, 0.694], ["Al", 0.9405, 0.3201, 0.7754], ["O", 0.7061, 0.5591, 0.9122], ["Nb", 0.7371, 0.1863, 0.7121], ["O", 0.1572, 0.6891, 0.8703], ["O", 0.1338, 0.2418, 0.6855], ["O", 0.073, 0.2774, 0.7742], ["Nb", 0.1353, 0.6573, 0.6663], ["O", 0.0389, 0.909, 0.6986], ["O", 0.7148, 0.4044, 0.8064], ["O", 0.3178, 0.1494, 0.9597], ["O", 0.6735, 0.0018, 0.9156], ["O", 0.384, 0.8414, 0.9099], ["Al", 0.3638, 0.2126, 0.9248], ["O", 0.1999, 0.3749, 0.64], ["O", 0.3624, 0.4933, 0.6961], ["Nb", 0.6335, 0.1972, 0.8042], ["O", 0.5983, 0.7691, 0.6375], ["O", 0.1766, 0.847, 0.9609], ["O", 0.1391, 0.5057, 0.689], ["O", 0.9219, 0.5944, 0.8423], ["Nb", 0.7567, 0.4563, 0.6789], ["Al", 0.4913, 0.8293, 0.654], ["Nb", 0.9741, 0.34, 0.9402], ["O", 0.5039, 0.9894, 0.9629], ["O", 0.4859, 0.4916, 0.6441], ["O", 0.8167, 0.8661, 0.9105], ["O", 0.0337, 0.4911, 0.6405], ["O", 0.391, 0.2429, 0.7016], ["O", 0.266, 0.5548, 0.9022], ["O", 0.5937, 0.1293, 0.8413], ["Nb", 0.5786, 0.9355, 0.8342], ["O", 0.9981, 0.4971, 0.961], ["Al", 0.6394, 0.6507, 0.6577], ["O", 0.5291, 0.2088, 0.7685], ["Al", 0.3141, 0.7131, 0.8831], ["O", 0.5101, 0.7779, 0.6888], ["O", 0.7863, 0.7549, 0.7328], ["Nb", 0.0397, 0.7598, 0.8678], ["O", 0.5206, 0.5402, 0.959], ["O", 0.5295, 0.2526, 0.9113], ["O", 0.1677, 0.3833, 0.9568], ["O", 0.1726, 0.9393, 0.8548], ["Nb", 0.3512, 0.5159, 0.9324], ["Nb", 0.1129, 0.9332, 0.9365], ["O", 0.1052, 0.7497, 0.7955], ["O", 0.689, 0.3433, 0.7107], ["Nb", 0.1768, 0.7618, 0.7598], ["O", 0.8193, 0.6984, 0.9622], ["O", 0.2894, 0.9546, 0.7483], ["O", 0.5304, 0.0845, 0.7166], ["O", 0.199, 0.1393, 0.8127], ["O", 0.6503, 0.5357, 0.6848], ["O", 0.5034, 0.6991, 0.7366], ["O", 0.2463, 0.6452, 0.7468], ["O", 0.1061, 0.7954, 0.6424], ["O", 0.2786, 0.1978, 0.7533], ["O", 0.7687, 0.8021, 0.6802], ["Nb", 0.0408, 0.3202, 0.665], ["Nb", 0.4179, 0.1417, 0.7364], ["O", 0.9702, 0.4889, 0.7819], ["O", 0.0159, 0.9953, 0.9589], ["O", 0.5343, 0.9921, 0.642], ["O", 0.662, 0.8346, 0.9608], ["O", 0.8527, 0.375, 0.9135], ["Nb", 0.8315, 0.0325, 0.8948], ["O", 0.5388, 0.9872, 0.7979], ["O", 0.916, 0.825, 0.8468], ["O", 0.7322, 0.9242, 0.758]]}, "structure_after_r2scan": {"lattice_angstrom": [[9.567, 5.524, 0.0], [-9.567, 5.524, 0.0], [0.0, 0.0, 46.565]], "sites_fractional": [["Ga", 0.0004, 0.4944, 0.6014], ["Ga", 0.1609, 0.8292, 0.6031], ["Ga", 0.9971, 0.9978, 0.602], ["Ga", 0.1682, 0.3347, 0.601], ["Ga", 0.3287, 0.6658, 0.6017], ["Ga", 0.3313, 0.1668, 0.6044], ["Ga", 0.4934, 0.4938, 0.6043], ["Ga", 0.6587, 0.8232, 0.6008], ["Ga", 0.5034, 0.9987, 0.605], ["Ga", 0.668, 0.3329, 0.6042], ["Ga", 0.8285, 0.6633, 0.6001], ["Ga", 0.8368, 0.1641, 0.6027], ["N", 0.1629, 0.6656, 0.5883], ["N", 0.332, 0.9983, 0.5916], ["N", 0.1645, 0.1643, 0.5891], ["N", 0.3343, 0.5023, 0.5884], ["N", 0.4959, 0.8313, 0.5879], ["N", 0.4998, 0.3302, 0.5899], ["N", 0.6601, 0.6575, 0.5876], ["N", 0.8281, 0.9927, 0.5891], ["N", 0.6694, 0.1669, 0.5903], ["N", 0.8343, 0.4979, 0.5892], ["N", 0.9976, 0.8313, 0.5882], ["N", 0.0004, 0.3306, 0.5873], ["Ga", 0.1664, 0.6668, 0.5466], ["Ga", 0.3336, 1.0, 0.5482], ["Ga", 0.1667, 0.1664, 0.547], ["Ga", 0.3345, 0.5011, 0.5468], ["Ga", 0.4992, 0.8334, 0.5467], ["Ga", 0.5003, 0.3333, 0.5477], ["Ga", 0.665, 0.665, 0.5464], ["Ga", 0.8326, 0.9991, 0.5469], ["Ga", 0.6669, 0.1667, 0.5478], ["Ga", 0.8333, 0.4992, 0.5469], ["Ga", 0.0001, 0.8332, 0.5465], ["Ga", 0.0001, 0.333, 0.5462], ["N", 0.0, 0.5, 0.533], ["N", 0.1667, 0.8333, 0.533], ["N", 0.0, 0.0, 0.533], ["N", 0.1667, 0.3333, 0.533], ["N", 0.3333, 0.6667, 0.533], ["N", 0.3333, 0.1667, 0.533], ["N", 0.5, 0.5, 0.533], ["N", 0.6667, 0.8333, 0.533], ["N", 0.5, 0.0, 0.533], ["N", 0.6667, 0.3333, 0.533], ["N", 0.8333, 0.6667, 0.533], ["N", 0.8333, 0.1667, 0.533], ["Ga", 0.0, 0.5, 0.491], ["Ga", 0.1667, 0.8333, 0.491], ["Ga", 0.0, 0.0, 0.491], ["Ga", 0.1667, 0.3333, 0.491], ["Ga", 0.3333, 0.6667, 0.491], ["Ga", 0.3333, 0.1667, 0.491], ["Ga", 0.5, 0.5, 0.491], ["Ga", 0.6667, 0.8333, 0.491], ["Ga", 0.5, 0.0, 0.491], ["Ga", 0.6667, 0.3333, 0.491], ["Ga", 0.8333, 0.6667, 0.491], ["Ga", 0.8333, 0.1667, 0.491], ["N", 0.1667, 0.6667, 0.4772], ["N", 0.3333, 1.0, 0.4772], ["N", 0.1667, 0.1667, 0.4772], ["N", 0.3333, 0.5, 0.4772], ["N", 0.5, 0.8333, 0.4772], ["N", 0.5, 0.3333, 0.4772], ["N", 0.6667, 0.6667, 0.4772], ["N", 0.8333, 1.0, 0.4772], ["N", 0.6667, 0.1667, 0.4772], ["N", 0.8333, 0.5, 0.4772], ["N", 0.0, 0.8333, 0.4772], ["N", 1.0, 0.3333, 0.4772], ["Ga", 0.1667, 0.6667, 0.4352], ["Ga", 0.3333, 1.0, 0.4352], ["Ga", 0.1667, 0.1667, 0.4352], ["Ga", 0.3333, 0.5, 0.4352], ["Ga", 0.5, 0.8333, 0.4352], ["Ga", 0.5, 0.3333, 0.4352], ["Ga", 0.6667, 0.6667, 0.4352], ["Ga", 0.8333, 1.0, 0.4352], ["Ga", 0.6667, 0.1667, 0.4352], ["Ga", 0.8333, 0.5, 0.4352], ["Ga", 0.0, 0.8333, 0.4352], ["Ga", 1.0, 0.3333, 0.4352], ["N", 0.0, 0.5, 0.4215], ["N", 0.1667, 0.8333, 0.4215], ["N", 0.0, 0.0, 0.4215], ["N", 0.1667, 0.3333, 0.4215], ["N", 0.3333, 0.6667, 0.4215], ["N", 0.3333, 0.1667, 0.4215], ["N", 0.5, 0.5, 0.4215], ["N", 0.6667, 0.8333, 0.4215], ["N", 0.5, 0.0, 0.4215], ["N", 0.6667, 0.3333, 0.4215], ["N", 0.8333, 0.6667, 0.4215], ["N", 0.8333, 0.1667, 0.4215], ["Ga", 0.0, 0.5, 0.3794], ["Ga", 0.1667, 0.8333, 0.3794], ["Ga", 0.0, 0.0, 0.3794], ["Ga", 0.1667, 0.3333, 0.3794], ["Ga", 0.3333, 0.6667, 0.3794], ["Ga", 0.3333, 0.1667, 0.3794], ["Ga", 0.5, 0.5, 0.3794], ["Ga", 0.6667, 0.8333, 0.3794], ["Ga", 0.5, 0.0, 0.3794], ["Ga", 0.6667, 0.3333, 0.3794], ["Ga", 0.8333, 0.6667, 0.3794], ["Ga", 0.8333, 0.1667, 0.3794], ["N", 0.1667, 0.6667, 0.3657], ["N", 0.3333, 1.0, 0.3657], ["N", 0.1667, 0.1667, 0.3657], ["N", 0.3333, 0.5, 0.3657], ["N", 0.5, 0.8333, 0.3657], ["N", 0.5, 0.3333, 0.3657], ["N", 0.6667, 0.6667, 0.3657], ["N", 0.8333, 1.0, 0.3657], ["N", 0.6667, 0.1667, 0.3657], ["N", 0.8333, 0.5, 0.3657], ["N", 0.0, 0.8333, 0.3657], ["N", 1.0, 0.3333, 0.3657], ["H", 0.3333, 1.0, 0.3438], ["H", 0.1667, 0.1667, 0.3438], ["H", 0.3333, 0.5, 0.3438], ["H", 0.5, 0.8333, 0.3438], ["H", 0.6667, 0.6667, 0.3438], ["H", 0.6667, 0.1667, 0.3438], ["H", 0.8333, 0.5, 0.3438], ["H", 0.0, 0.8333, 0.3438], ["H", 1.0, 0.3333, 0.3438], ["Ga", 0.0024, 0.5033, 0.9999], ["Ga", 0.1673, 0.8357, 0.0], ["Ga", 0.0021, 0.0016, 0.9995], ["Ga", 0.1682, 0.338, 0.9985], ["Ga", 0.3383, 0.6693, 0.9988], ["Ga", 0.3359, 0.17, 0.9996], ["Ga", 0.5043, 0.5031, 0.9991], ["Ga", 0.6678, 0.8336, 0.0006], ["Ga", 0.4997, 0.0006, 0.001], ["Ga", 0.6673, 0.337, 0.0013], ["Ga", 0.8357, 0.6713, 0.0008], ["Ga", 0.8349, 0.1694, 0.0023], ["N", 0.1709, 0.6694, 0.0127], ["N", 0.3337, 0.0013, 0.0138], ["N", 0.167, 0.1712, 0.0127], ["N", 0.3354, 0.5011, 0.0128], ["N", 0.5019, 0.8344, 0.0143], ["N", 0.5023, 0.3378, 0.0142], ["N", 0.668, 0.6681, 0.0144], ["N", 0.8349, 0.0015, 0.0134], ["N", 0.667, 0.169, 0.0138], ["N", 0.8368, 0.5043, 0.0136], ["N", 0.0021, 0.8362, 0.0144], ["N", 0.0034, 0.337, 0.0141], ["Ga", 0.1677, 0.6673, 0.0551], ["Ga", 0.3331, 0.0002, 0.0556], ["Ga", 0.1667, 0.1677, 0.055], ["Ga", 0.3336, 0.5, 0.055], ["Ga", 0.5, 0.8329, 0.0558], ["Ga", 0.5, 0.3343, 0.0557], ["Ga", 0.6664, 0.6664, 0.0558], ["Ga", 0.8337, 0.9995, 0.0556], ["Ga", 0.6662, 0.1668, 0.056], ["Ga", 0.8342, 0.501, 0.0557], ["Ga", 0.0003, 0.8338, 0.0559], ["Ga", 0.0016, 0.3344, 0.0558], ["N", 0.0, 0.5, 0.0695], ["N", 0.1667, 0.8333, 0.0695], ["N", 0.0, 0.0, 0.0695], ["N", 0.1667, 0.3333, 0.0695], ["N", 0.3333, 0.6667, 0.0695], ["N", 0.3333, 0.1667, 0.0695], ["N", 0.5, 0.5, 0.0695], ["N", 0.6667, 0.8333, 0.0695], ["N", 0.5, 0.0, 0.0695], ["N", 0.6667, 0.3333, 0.0695], ["N", 0.8333, 0.6667, 0.0695], ["N", 0.8333, 0.1667, 0.0695], ["Ga", 0.0, 0.5, 0.1115], ["Ga", 0.1667, 0.8333, 0.1115], ["Ga", 0.0, 0.0, 0.1115], ["Ga", 0.1667, 0.3333, 0.1115], ["Ga", 0.3333, 0.6667, 0.1115], ["Ga", 0.3333, 0.1667, 0.1115], ["Ga", 0.5, 0.5, 0.1115], ["Ga", 0.6667, 0.8333, 0.1115], ["Ga", 0.5, 0.0, 0.1115], ["Ga", 0.6667, 0.3333, 0.1115], ["Ga", 0.8333, 0.6667, 0.1115], ["Ga", 0.8333, 0.1667, 0.1115], ["N", 0.1667, 0.6667, 0.1253], ["N", 0.3333, 1.0, 0.1253], ["N", 0.1667, 0.1667, 0.1253], ["N", 0.3333, 0.5, 0.1253], ["N", 0.5, 0.8333, 0.1253], ["N", 0.5, 0.3333, 0.1253], ["N", 0.6667, 0.6667, 0.1253], ["N", 0.8333, 1.0, 0.1253], ["N", 0.6667, 0.1667, 0.1253], ["N", 0.8333, 0.5, 0.1253], ["N", 0.0, 0.8333, 0.1253], ["N", 1.0, 0.3333, 0.1253], ["Ga", 0.1667, 0.6667, 0.1673], ["Ga", 0.3333, 1.0, 0.1673], ["Ga", 0.1667, 0.1667, 0.1673], ["Ga", 0.3333, 0.5, 0.1673], ["Ga", 0.5, 0.8333, 0.1673], ["Ga", 0.5, 0.3333, 0.1673], ["Ga", 0.6667, 0.6667, 0.1673], ["Ga", 0.8333, 1.0, 0.1673], ["Ga", 0.6667, 0.1667, 0.1673], ["Ga", 0.8333, 0.5, 0.1673], ["Ga", 0.0, 0.8333, 0.1673], ["Ga", 1.0, 0.3333, 0.1673], ["N", 0.0, 0.5, 0.1811], ["N", 0.1667, 0.8333, 0.1811], ["N", 0.0, 0.0, 0.1811], ["N", 0.1667, 0.3333, 0.1811], ["N", 0.3333, 0.6667, 0.1811], ["N", 0.3333, 0.1667, 0.1811], ["N", 0.5, 0.5, 0.1811], ["N", 0.6667, 0.8333, 0.1811], ["N", 0.5, 0.0, 0.1811], ["N", 0.6667, 0.3333, 0.1811], ["N", 0.8333, 0.6667, 0.1811], ["N", 0.8333, 0.1667, 0.1811], ["Ga", 0.0, 0.5, 0.2231], ["Ga", 0.1667, 0.8333, 0.2231], ["Ga", 0.0, 0.0, 0.2231], ["Ga", 0.1667, 0.3333, 0.2231], ["Ga", 0.3333, 0.6667, 0.2231], ["Ga", 0.3333, 0.1667, 0.2231], ["Ga", 0.5, 0.5, 0.2231], ["Ga", 0.6667, 0.8333, 0.2231], ["Ga", 0.5, 0.0, 0.2231], ["Ga", 0.6667, 0.3333, 0.2231], ["Ga", 0.8333, 0.6667, 0.2231], ["Ga", 0.8333, 0.1667, 0.2231], ["N", 0.1667, 0.6667, 0.2368], ["N", 0.3333, 1.0, 0.2368], ["N", 0.1667, 0.1667, 0.2368], ["N", 0.3333, 0.5, 0.2368], ["N", 0.5, 0.8333, 0.2368], ["N", 0.5, 0.3333, 0.2368], ["N", 0.6667, 0.6667, 0.2368], ["N", 0.8333, 1.0, 0.2368], ["N", 0.6667, 0.1667, 0.2368], ["N", 0.8333, 0.5, 0.2368], ["N", 0.0, 0.8333, 0.2368], ["N", 1.0, 0.3333, 0.2368], ["H", 0.3333, 1.0, 0.2588], ["H", 0.1667, 0.1667, 0.2588], ["H", 0.3333, 0.5, 0.2588], ["H", 0.5, 0.8333, 0.2588], ["H", 0.6667, 0.6667, 0.2588], ["H", 0.6667, 0.1667, 0.2588], ["H", 0.8333, 0.5, 0.2588], ["H", 0.0, 0.8333, 0.2588], ["H", 1.0, 0.3333, 0.2588], ["O", 0.0122, 0.6794, 0.7394], ["O", 0.0016, 0.7386, 0.9037], ["O", 0.9509, 0.6127, 0.6803], ["Nb", 0.3428, 0.6179, 0.7119], ["O", 0.3656, 0.6721, 0.9592], ["O", 0.0173, 0.0586, 0.8713], ["O", 0.8018, 0.6682, 0.6397], ["O", 0.3412, 0.3405, 0.9169], ["O", 0.3164, 0.6979, 0.6416], ["O", 0.8034, 0.1795, 0.8008], ["O", 0.7471, 0.9765, 0.859], ["Nb", 0.9574, 0.8172, 0.6641], ["O", 0.8673, 0.2874, 0.6839], ["O", 0.9395, 0.9795, 0.8058], ["Nb", 0.1221, 0.1123, 0.7779], ["O", 0.8213, 0.6621, 0.7898], ["Al", 0.9639, 0.8044, 0.7323], ["Nb", 0.802, 0.8276, 0.7827], ["O", 0.6973, 0.3517, 0.6436], ["O", 0.7321, 0.999, 0.7046], ["O", 0.9992, 0.9665, 0.6416], ["O", 0.3243, 0.1928, 0.6434], ["Nb", 0.0544, 0.9803, 0.8413], ["O", 0.5254, 0.6729, 0.9167], ["Nb", 0.876, 0.5338, 0.8036], ["Nb", 0.5073, 0.8485, 0.9373], ["O", 0.915, 0.1787, 0.6386], ["O", 0.0099, 0.9284, 0.76], ["O", 0.6644, 0.7964, 0.8108], ["Nb", 0.6922, 0.6889, 0.935], ["O", 0.1969, 0.0289, 0.9153], ["O", 0.6766, 0.3541, 0.9619], ["Nb", 0.6774, 0.8153, 0.7188], ["O", 0.9577, 0.1948, 0.9086], ["O", 0.8566, 0.1919, 0.9626], ["Nb", 0.3317, 0.3026, 0.6743], ["O", 0.8324, 0.2239, 0.7443], ["O", 0.4441, 0.7567, 0.8528], ["Nb", 0.6801, 0.366, 0.9233], ["O", 0.267, 0.7406, 0.6957], ["Al", 0.933, 0.2851, 0.7757], ["O", 0.6902, 0.5362, 0.9133], ["Nb", 0.7348, 0.1715, 0.7114], ["O", 0.1675, 0.6652, 0.8667], ["O", 0.1331, 0.2231, 0.6851], ["O", 0.0667, 0.2445, 0.7746], ["Nb", 0.1384, 0.6433, 0.6664], ["O", 0.0359, 0.8846, 0.6996], ["O", 0.7068, 0.3642, 0.8063], ["O", 0.3523, 0.1815, 0.9622], ["O", 0.6797, 0.976, 0.9157], ["O", 0.3887, 0.8242, 0.9076], ["Al", 0.3467, 0.1866, 0.926], ["O", 0.2006, 0.3657, 0.64], ["O", 0.3618, 0.4721, 0.6977], ["Nb", 0.629, 0.1568, 0.8053], ["O", 0.6077, 0.7675, 0.6385], ["O", 0.141, 0.8297, 0.9606], ["O", 0.1408, 0.4902, 0.6881], ["O", 0.9163, 0.5559, 0.8422], ["Nb", 0.7599, 0.4431, 0.6786], ["Al", 0.4935, 0.8198, 0.6545], ["Nb", 0.9693, 0.3297, 0.9387], ["O", 0.5006, 0.9742, 0.962], ["O", 0.4892, 0.4864, 0.6443], ["O", 0.8407, 0.8545, 0.9138], ["O", 0.0329, 0.4811, 0.6405], ["O", 0.3852, 0.2203, 0.7021], ["O", 0.2654, 0.5366, 0.9028], ["O", 0.596, 0.0899, 0.8418], ["Nb", 0.5892, 0.8939, 0.8325], ["O", 0.9984, 0.4837, 0.9605], ["Al", 0.6411, 0.6409, 0.6585], ["O", 0.5138, 0.1622, 0.7702], ["Al", 0.3211, 0.6909, 0.8817], ["O", 0.5072, 0.7591, 0.6887], ["O", 0.7849, 0.7382, 0.738], ["Nb", 0.0404, 0.7257, 0.8656], ["O", 0.5162, 0.5274, 0.9592], ["O", 0.5113, 0.2238, 0.9111], ["O", 0.1685, 0.3723, 0.9571], ["O", 0.1745, 0.9155, 0.8555], ["Nb", 0.3454, 0.4925, 0.933], ["Nb", 0.0539, 0.8863, 0.935], ["O", 0.1042, 0.7161, 0.7966], ["O", 0.6931, 0.3303, 0.7105], ["Nb", 0.167, 0.7222, 0.7606], ["O", 0.8247, 0.6918, 0.9614], ["O", 0.2821, 0.914, 0.7487], ["O", 0.5281, 0.0702, 0.7159], ["O", 0.1999, 0.1159, 0.8134], ["O", 0.6523, 0.5204, 0.6846], ["O", 0.5071, 0.6855, 0.7369], ["O", 0.2426, 0.6096, 0.7472], ["O", 0.1092, 0.7885, 0.6429], ["O", 0.2712, 0.1624, 0.7537], ["O", 0.7673, 0.7823, 0.6834], ["Nb", 0.0431, 0.3054, 0.6646], ["Nb", 0.4057, 0.104, 0.738], ["O", 0.9675, 0.4557, 0.782], ["O", 0.0065, 0.9878, 0.9603], ["O", 0.5311, 0.9818, 0.6428], ["O", 0.6585, 0.8188, 0.9609], ["O", 0.8393, 0.3537, 0.9136], ["Nb", 0.8393, 0.0153, 0.8949], ["O", 0.5371, 0.9481, 0.7981], ["O", 0.9195, 0.7933, 0.8456], ["O", 0.7379, 0.9138, 0.7568]]}, "definitions": "The barrier for holes is the channel's valence edge less the insulator's, and that for electrons is the insulator's conduction edge less the channel's. By our own rule, the glass's valence edge passes over one filled level for every 20 anions, which in oxides usually puts it 0.2 to 0.7 eV under the highest, and with nitrogen can put it further. Its conduction edge passes over up to as many empty levels that are spread over fewer than ten atoms.", "run_times": ["r²SCAN and HSE06 on the channel's crystal (4 atoms): 11 s on 16 vCPUs (Intel Xeon).", "melt, quench and vibrations of the glass with PET-MAD, 6 runs (99 atoms): 1,536 to 2,650 s each on 4 vCPUs (AMD EPYC).", "r²SCAN relaxation of the glass in the DFT code, 6 runs (99 atoms): 315 to 1,066 s each on 16 vCPUs (AMD EPYC, Intel Xeon).", "levels of the glass in the DFT code, once with HSE06 and twice with dielectric-dependent PBE0, 6 runs (99 atoms): 378 to 609 s each on 16 vCPUs (AMD EPYC, Intel Xeon).", "melt and quench of the insulator on the channel with PET-MAD, 10 runs (276 atoms): 910 to 1,704 s each on 16 vCPUs (AMD EPYC, Intel Xeon).", "r²SCAN relaxation of the stack in the DFT code, 10 runs (366 atoms): 404 to 1,589 s each on 16 vCPUs (AMD EPYC, Intel Xeon)."]}